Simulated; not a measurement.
{"formula": "ZnSnAsP", "space_group": "R3m", "property": "lattice thermal conductivity", "of": {"temperature_K": 600}, "method": {"name": "the phonons' Boltzmann equation with three-phonon, four-phonon and isotope scattering, and wave-like tunnelling between branches, on forces from r²SCAN", "program": "The DFT code, phono3py 4.13 and FourPhonon 1.3, with our own scripts for the force constants", "known_error": "In our test of r²SCAN near 300 K on 44 crystals that are bonded in three dimensions, it lay typically 13% above single crystals' measured values and 50% above polycrystals', and one in ten was off by a factor of 2."}, "notes": ["As and P are ordered here on sites with like surroundings, over which a real sample may mix them at random. The conductivity is the ordered model's. Scattering by disorder is left out, so the disordered alloy's may be several times lower, above all where it mixes unlike masses.", "The conductivity is a mean over directions, for the perfect lattice as it is at 0 K, whether or not that survives to this temperature.", "The force constants were fitted to the forces in 150 randomly displaced supercells, without the long-range forces of Born charges, for which the crystal's gap in r²SCAN is too narrow.", "The strongest bonds set the cubic forces' share, which says little of a loosely held atom.", "The carriers' medians are weighted by the heat that each mode carries, and that of the free path needn't be the product of the other two. These medians follow whichever modes still carry the heat, so more scattering can raise them.", "The carriers' speed along a direction is only its part that way, and the figures that name no direction are of the mean.", "Branches are counted from the lowest at each wavevector.", "The phonons' mesh has 3,249 wavevectors, and a listed mode's share of the heat is that of all its equivalent wavevectors together. The modes nearest Γ also stand for the longer waves that the mesh misses, so their shares, and those of the lowest frequencies, depend on the mesh. The four-phonon rates are sampled at random, so the lifetime and share of a mode that is scattered mostly that way can be far off.", "Tunnelling between branches is in the conductivity, and is left out of the shares of the heat and of the medians.", "The grains' walls are taken to scatter every phonon. The values by axis within one grain include tunnelling.", "Wavevectors q are in the reciprocal axes of the conventional cell.", "The values leave out spin–orbit coupling."], "caution": "The crystal's structure or ground state is in some doubt; see the notes after the results.", "structure": {"cell": {"a": 4.062, "c": 20.121}, "sites": [["Zn", "3a", 0, 0, 0], ["Sn", "3a", 0, 0, 0.4767], ["As", "3a", 0, 0, 0.8699], ["P", "3a", 0, 0, 0.3538]], "relaxed_in": "r²SCAN", "starting_structure": "a calculated one from the Alexandria database"}, "values": {"conductivity_W_per_m_K": 8.8, "conductivity_by_axis_W_per_m_K": {"a": 11, "b": 11, "c": 4.3}, "isotopically_pure_conductivity_W_per_m_K": 9.0, "conductivity_in_100_nm_grains_W_per_m_K": 4.4, "conductivity_by_axis_within_one_100_nm_grain_W_per_m_K": {"a": 5.5, "b": 5.5, "c": 2.3}, "frequency_below_which_heat_is_carried_in_100_nm_grains_cm-1": {"50%": 60, "90%": 99}, "percent_of_heat_by_the_lowest_three_branches_in_100_nm_grains": 74, "lattice_thermal_diffusivity_mm2_per_s": 5.2, "isochoric_heat_capacity_MJ_per_m3_K": 1.69, "heat_carriers": {"median_free_path_nm": 120, "median_speed_km_per_s": 2.3, "median_lifetime_ps": 47, "percent_of_heat_capacity_that_carries_half_the_heat": 1.0}, "heat_carriers_along_the_best_direction": {"median_speed_km_per_s": 1.9, "median_lifetime_ps": 49, "percent_of_heat_capacity_that_carries_half_the_heat": 0.63}, "heat_carriers_along_the_worst_direction": {"median_speed_km_per_s": 1.3, "median_lifetime_ps": 39, "percent_of_heat_capacity_that_carries_half_the_heat": 0.59}, "frequency_below_which_heat_is_carried_cm-1": {"50%": 44, "90%": 88}, "percent_of_heat_by_frequency_cm-1": {"0 to 20": 8, "20 to 30": 20, "30 to 40": 15, "40 to 50": 18, "50 to 60": 9, "60 to 70": 9, "70 to 80": 6, "80 to 90": 5, "90 to 100": 4, "over 100": 5}, "percent_of_heat_by_branch": {"1": 30, "2": 31, "3": 24, "4": 7, "5": 5, "6": 2, "7 to 12": 1}, "modes_that_carry_the_most_heat": [{"branch": 3, "at": "q = (1/19, 0, 0)", "equivalent_wavevectors": 6, "frequency_cm-1": 25, "speed_km_per_s": 4.9, "lifetime_ps": 200, "percent_of_heat": 7.5}, {"branch": 2, "at": "q = (1/19, 0, 0)", "equivalent_wavevectors": 6, "frequency_cm-1": 14, "speed_km_per_s": 2.8, "lifetime_ps": 200, "percent_of_heat": 2.4}, {"branch": 1, "at": "q = (1/19, 0, 0)", "equivalent_wavevectors": 6, "frequency_cm-1": 11, "speed_km_per_s": 2.4, "lifetime_ps": 240, "percent_of_heat": 2.1}, {"branch": 3, "at": "q = (1/19, 1/19, 0)", "equivalent_wavevectors": 6, "frequency_cm-1": 42, "speed_km_per_s": 4.4, "lifetime_ps": 82, "percent_of_heat": 1.9}, {"branch": 2, "at": "q = (1/19, 1/19, 0)", "equivalent_wavevectors": 6, "frequency_cm-1": 26, "speed_km_per_s": 2.9, "lifetime_ps": 190, "percent_of_heat": 1.9}, {"branch": 3, "at": "q = (1/19, 1/19, 1/3)", "equivalent_wavevectors": 12, "frequency_cm-1": 47, "speed_km_per_s": 4.2, "lifetime_ps": 45, "percent_of_heat": 1.9}, {"branch": 1, "at": "q = (0, 1/19, 1/3)", "equivalent_wavevectors": 6, "frequency_cm-1": 16, "speed_km_per_s": 2.2, "lifetime_ps": 270, "percent_of_heat": 1.9}, {"branch": 3, "at": "q = (2/19, 0, 0)", "equivalent_wavevectors": 6, "frequency_cm-1": 49, "speed_km_per_s": 4.4, "lifetime_ps": 75, "percent_of_heat": 1.7}], "heat_capacity_weighted_anharmonic_linewidth_percent_of_frequency": 2.1, "cubic_forces_at_classical_thermal_displacements_percent_of_harmonic": 24, "four_phonon_percent_of_heat_carrying_phonons_scattering": 26, "tunnelling_percent_of_conductivity": 1}, "ground_state": {"method": "r²SCAN", "program": "dft", "energy_above_hull_meV_per_atom": 39, "magnetic_order": "none"}, "notes_on_the_results": {"notes": ["The conductivity would be 40% higher without four-phonon scattering, and 1% lower in the relaxation-time approximation.", "Our own correction for the longest sound waves, which phono3py's mesh samples poorly, gives 9% of the conductivity.", "By the fitted force constants, the lowest optical mode at Γ is 58 cm⁻¹, moving the atoms mostly perpendicular to c, with 48% of its kinetic energy on Zn, 21% on Sn, 19% on P and 12% on As; and the lowest mode of the waves that double the cell, at q = (0, 0, 3/2), is 37 cm⁻¹, moving the atoms mostly perpendicular to c, with 56% of its kinetic energy on Sn and 31% on As. Under 40 cm⁻¹ the fit can be off by tens of cm⁻¹, and can hide a weak instability. A mode can be low because its atoms are heavy, so these shares needn't show which atom is held most loosely.", "A separate calculation of its harmonic spectrum, by frozen waves, found no imaginary mode at its own wavevectors.", "The remaining notes are on the crystal's structure and ground state.", "In r²SCAN, a gap as narrow as this crystal's is often half the real one, or less."]}, "run_times": {"this_property": ["Drawing of randomly displaced supercells: 2 s on 4 vCPUs (AMD EPYC).", "r²SCAN single point, 138 runs: from 10 s (16 atoms, 54 k-points) to 46 s (32 atoms, 75 k-points) on 16 vCPUs (AMD EPYC), summing to 40 min.", "r²SCAN single point, 16 runs (16 atoms): from 18 s (3×3×3 k-mesh) to 33 s (48 k-points) on 4 vCPUs (AMD EPYC), summing to 6.9 min.", "phono3py and FourPhonon, phonon Boltzmann transport with three-phonon scattering and randomly sampled four-phonon processes, after a fit of force constants to given forces (4 atoms, 3,249 three-phonon q-points): 6.7 min on 16 vCPUs (AMD EPYC).", "Together these used 13 vCPU-hours."]}}